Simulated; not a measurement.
{"formula": "Cs2NaLuF6", "space_group": "Fm-3m", "property": "band gap under pressure", "method": {"name": "r²SCAN, from cells of slightly less and more volume with the shape and atoms relaxed, at 0 K", "program": "dft", "known_error": "In our tests of r²SCAN on nine mostly stiff crystals without moments, the gap's dE/d ln V was on average 1.0 eV from the measured one and its dE/dP 7 meV per GPa, though a soft crystal's error per GPa can be many times that."}, "notes": ["The remaining notes are on the crystal's structure and ground state.", "r²SCAN puts Lu's filled 4f levels above fluorine's 2p band, so a fluoride's gap can be too narrow in r²SCAN. In our tests two Lu fluorides' gaps lay 1.2 to 1.3 eV under those with Y in place of Lu, against 0.2 to 0.3 in HSE06.", "The gap of a halide in r²SCAN is typically 25 to 35% too narrow, by our tests."], "structure": {"cell": {"a": 8.966}, "sites": [["Cs", "8c", 0.25, 0.25, 0.25], ["Na", "4a", 0, 0, 0], ["Lu", "4b", 0.5, 0.5, 0.5], ["F", "24e", 0.2615, 0, 0]], "relaxed_in": "r²SCAN", "starting_structure": "a calculated one from the Alexandria database"}, "values": {"gap_slope_with_pressure_meV_per_GPa": 122, "gap_slope_with_log_volume_eV": -4.8, "least_direct_gap_slope_with_log_volume_eV": -4.8, "hydrostatic_bulk_modulus_GPa": 39.2}, "ground_state": {"method": "r²SCAN", "program": "dft", "energy_above_hull_meV_per_atom": 0, "band_gap_eV": 7.03, "magnetic_order": "none"}, "notes_on_the_results": {"notes": ["With 2% less and more volume (steps of 0.02 in ln V), and the shape and atoms relaxed, the pressure changes by +0.83 and −0.74 GPa, which is a bulk modulus of 39.2 GPa.", "The r²SCAN gap changes by +96 meV when squeezed and by −96 meV when stretched, so dE/d ln V is −4.80 eV and dE/dP is 122.4 meV per GPa.", "The gap stays direct, so the least direct gap has nearly the same slope."]}, "run_times": {"this_property": ["r²SCAN relaxation in a fixed cell, 3 runs (10 atoms, 6×6×6 k-mesh, 3 steps): 12 to 14 s each on 4 vCPUs (Intel Xeon), summing to 38 s.", "r²SCAN single point with band energies, 3 runs (10 atoms, 4×4×4 k-mesh, bands at 22 k-points): 9 to 10 s each on 4 vCPUs (Intel Xeon), summing to 28 s.", "Together these used 4.4 vCPU-minutes."]}}